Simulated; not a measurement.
{"formula": "AsTe", "space_group": "P-1", "property": "relaxed structure and formation energy", "method": {"name": "r²SCAN+rVV10", "program": "dft", "known_error": "On crystals of molecules or chains in our tests, it missed measured formation enthalpies by 0.07 eV per atom and volumes by 3% on average. Its competing phases and elements may have used any of our builds. Put on one zero, their energies agreed within 0.13 meV per atom in nine of ten, but about one magnetic run in fifty ended in another state."}, "notes": ["A learned potential took the relaxation's first steps, and DFT finished it. No distortion of lower symmetry was looked for, except any that an order of spins or orbitals brings, so the crystal may be unstable against one.", "The values with spin–orbit coupling rest on a further run, with no atom moved. All the others leave it out.", "The hull is built from a list of measured and predicted phases of these elements, in the same method. Most of those were relaxed by a learned potential and then loosely by DFT, which in a few left the potential's cell as it was.", "The formation energy is relative to grey As and trigonal Te."], "caution": "Some of these results are doubtful; see the notes after them.", "structure": {"cell": {"a": 4.704, "b": 4.575, "c": 6.031, "alpha": 90.27, "beta": 77.63, "gamma": 80.3}, "sites": [["As", "2i", 0.1588, 0.1824, 0.4236], ["Te", "2i", 0.382, 0.2123, 0.7872]], "relaxed_in": "r²SCAN+rVV10", "before_relaxation": {"source": "a calculated one from the Alexandria database", "space_group": "P-1", "cell": {"a": 4.73, "b": 4.788, "c": 6.154, "alpha": 88.99, "beta": 79.75, "gamma": 80.2}, "sites": [["As", "2i", 0.1504, 0.1827, 0.4239], ["Te", "2i", 0.4006, 0.1934, 0.7803]]}}, "values": {"formation_energy_eV_per_atom": 0.079, "energy_above_hull_meV_per_atom": 85, "cohesive_energy_eV_per_atom": 2.7, "band_gap_eV": 0.0, "states_at_fermi_level_per_eV_per_atom": 0.012, "unenhanced_sommerfeld_coefficient_mJ_per_K2_per_mol_of_atoms": 0.03, "density_g_per_cm3": 5.39, "volume_Å3_per_atom": 31.21, "magnetic_order": "none", "formation_energy_with_spin_orbit_eV_per_atom": 0.08, "band_gap_with_spin_orbit_eV": 0.0, "states_at_fermi_level_with_spin_orbit_per_eV_per_atom": 0.012, "dimensions_of_bonding": 1, "is_polar": false, "nearest_neighbours_Å": {"As–As": 2.48, "As–Te": 2.64}, "neighbours": {"As": "1 As at 2.48 Å and 2 Te at 2.64 and 2.65 Å", "Te": "2 As at 2.64 and 2.65 Å (88° apart)"}, "lowest_mixture_of_other_formulas": [{"formula": "As2Te3", "space_group": "C2/m", "share_of_atoms": 0.833, "formation_energy_eV_per_atom": -0.007, "structure_is_from": "the Materials Project"}, {"formula": "As", "share_of_atoms": 0.167}], "energy_above_that_mixture_meV_per_atom": 85}, "notes_on_the_results": {"notes": ["The states at the Fermi level are averaged over about 0.1 eV. The mesh of k-points doesn't resolve so few, so they and the Sommerfeld coefficient are only rough.", "The strongest bonds, judged by their lengths, form chains, and the shortest contact between those is As–As at 3.07 Å.", "Another structure of this formula, one built by analogy with a form of SbTe, in space group P-3m1, whose strongest bonds, judged by their lengths, form layers, lies 48 meV per atom below the crystal. That structure has a formation energy of 0.031 eV per atom and 26.7 Å³ per atom, and is listed with 12 atoms in its primitive cell. On its own mesh of k-points, that structure's gap is zero in r²SCAN+rVV10.", "No moments survive from a start with parallel spins.", "It has no gap, as the valence and conduction bands overlap, by at least 0.03 eV.", "With spin–orbit coupling it has no gap, as the valence and conduction bands overlap by at least 0.02 eV. Without it there is none, as they overlap by at least 0.03 eV. The two overlaps come from different k-points, so a change in them needn't all be the coupling's.", "Its bands, in r²SCAN+rVV10, touch or overlap only slightly, and that functional can close a real gap."]}, "run_times": {"relaxation_and_ground_state": ["The learned potential PET-MAD, first guess at the structure, which DFT may not use (4 atoms): 12 s on 4 vCPUs (AMD EPYC).", "r²SCAN+rVV10 single point, 3 runs (4 atoms): from 6 s (100 k-points, light settings) to 11 s (75 k-points, spin-polarised) on 4 vCPUs (AMD EPYC), summing to 26 s.", "r²SCAN+rVV10 relaxation, 3 runs (4 atoms): from 14 s (144 k-points, 8 steps) to 19 s (320 k-points, 10 steps) on 16 vCPUs (AMD EPYC), summing to 51 s.", "r²SCAN+rVV10 single point with band energies (4 atoms, 196 k-points, bands at 486 k-points): 8 s on 16 vCPUs (AMD EPYC).", "r²SCAN+rVV10 single point with band energies, 3 runs (4 atoms, 196 k-points): from 11 s (bands at 15 k-points) to 16 s (bands at 14 k-points) on 4 vCPUs (AMD EPYC), summing to 39 s.", "r²SCAN+rVV10 single point with density of states (4 atoms, 1,200 k-points): 28 s on 16 vCPUs (AMD EPYC).", "r²SCAN+rVV10+SOC single point with density of states (4 atoms, 1,200 k-points): 62 s on 16 vCPUs (AMD EPYC).", "r²SCAN+rVV10+SOC single point with band energies (4 atoms, 1,200 k-points, bands at 14 k-points): 39 s on 16 vCPUs (AMD EPYC).", "Together these used 55 vCPU-minutes."]}}